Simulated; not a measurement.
{"formula": "La3SbO7", "space_group": "Cmcm", "property": "Raman spectrum", "method": {"name": "harmonic modes at Γ, from force constants, Born charges and Raman tensors by perturbation theory in r²SCAN, with Placzek's formula for a powder's areas at 532 nm and 300 K, off resonance", "program": "The DFT code, with our own scripts for the modes, their symmetries and their areas", "known_error": "In our tests on 40 insulators, half of 110 measured Raman lines were met within 1.4%, and nine in ten within 7%; the line of largest area was the one that is measured strongest in 8 of 10 crystals (whose spectra we took from memory), and no efficiency was set against a measured one."}, "notes": ["Strongest means of largest area. Widths aren't calculated, and a narrow line may stand taller.", "Only a few kinds of bond are examined in naming a mode's motion, so it may also stretch others.", "The values leave out spin–orbit coupling.", "The remaining notes are on the crystal's structure and ground state.", "The gap in r²SCAN is typically 20 to 30% too narrow, by our tests."], "caution": "Some of these results are doubtful; see the notes after them.", "values": {"lines_allowed_by_symmetry": 27, "strongest_line_cm-1": 336, "strongest_line_percent_of_area": 24, "strongest_line_efficiency_1e-9_per_cm_per_sr": 160, "total_efficiency_1e-9_per_cm_per_sr": 670, "lines": [{"frequency_cm-1": 88, "symmetry": "Ag", "area_percent_of_strongest": 8, "kinetic_energy_and_motion": "La 96%"}, {"frequency_cm-1": 107, "symmetry": "B2g", "area_percent_of_strongest": 2, "kinetic_energy_and_motion": "O 76%, La 24%"}, {"frequency_cm-1": 116, "symmetry": "B1g", "area_percent_of_strongest": 22, "kinetic_energy_and_motion": "La 52%, O 48%"}, {"frequency_cm-1": 133, "symmetry": "B1g", "area_percent_of_strongest": 16, "kinetic_energy_and_motion": "La 56%, O 44%"}, {"frequency_cm-1": 133, "symmetry": "Ag", "area_percent_of_strongest": 3, "kinetic_energy_and_motion": "La 98%"}, {"frequency_cm-1": 169, "symmetry": "B2g", "area_percent_of_strongest": "<1", "kinetic_energy_and_motion": "La 75%, O 25%"}, {"frequency_cm-1": 172, "symmetry": "B3g", "area_percent_of_strongest": "<1", "kinetic_energy_and_motion": "La 94%"}, {"frequency_cm-1": 187, "symmetry": "B1g", "area_percent_of_strongest": 6, "kinetic_energy_and_motion": "La 79%, O 21%"}, {"frequency_cm-1": 226, "symmetry": "B1g", "area_percent_of_strongest": 6, "kinetic_energy_and_motion": "O 100%"}, {"frequency_cm-1": 243, "symmetry": "Ag", "area_percent_of_strongest": 26, "kinetic_energy_and_motion": "O 99%"}, {"frequency_cm-1": 293, "symmetry": "B2g", "area_percent_of_strongest": 9, "kinetic_energy_and_motion": "O 100%"}, {"frequency_cm-1": 301, "symmetry": "B1g", "area_percent_of_strongest": 2, "kinetic_energy_and_motion": "O 87%"}, {"frequency_cm-1": 317, "symmetry": "B3g", "area_percent_of_strongest": 9, "kinetic_energy_and_motion": "O 96%"}, {"frequency_cm-1": 336, "symmetry": "B2g", "area_percent_of_strongest": 100, "kinetic_energy_and_motion": "O 100%"}, {"frequency_cm-1": 353, "symmetry": "Ag", "area_percent_of_strongest": 30, "kinetic_energy_and_motion": "O 99%"}, {"frequency_cm-1": 362, "symmetry": "B3g", "area_percent_of_strongest": 3, "kinetic_energy_and_motion": "O 100%"}, {"frequency_cm-1": 365, "symmetry": "Ag", "area_percent_of_strongest": 10, "kinetic_energy_and_motion": "O 97%"}, {"frequency_cm-1": 391, "symmetry": "B1g", "area_percent_of_strongest": 9, "kinetic_energy_and_motion": "O 100%"}, {"frequency_cm-1": 434, "symmetry": "Ag", "area_percent_of_strongest": 2, "kinetic_energy_and_motion": "O 100%"}, {"frequency_cm-1": 437, "symmetry": "B3g", "area_percent_of_strongest": "<1", "kinetic_energy_and_motion": "O 99%"}, {"frequency_cm-1": 438, "symmetry": "B1g", "area_percent_of_strongest": 25, "kinetic_energy_and_motion": "O 100%"}, {"frequency_cm-1": 503, "symmetry": "Ag", "area_percent_of_strongest": 25, "kinetic_energy_and_motion": "O 100%"}, {"frequency_cm-1": 521, "symmetry": "B2g", "area_percent_of_strongest": 7, "kinetic_energy_and_motion": "O 100%; stretches Sb–O"}, {"frequency_cm-1": 549, "symmetry": "B3g", "area_percent_of_strongest": 1, "kinetic_energy_and_motion": "O 100%; stretches Sb–O"}, {"frequency_cm-1": 601, "symmetry": "B1g", "area_percent_of_strongest": "<1", "kinetic_energy_and_motion": "O 100%; stretches Sb–O"}, {"frequency_cm-1": 653, "symmetry": "Ag", "area_percent_of_strongest": 85, "kinetic_energy_and_motion": "O 100%; stretches Sb–O"}, {"frequency_cm-1": 724, "symmetry": "B3g", "area_percent_of_strongest": "<1", "kinetic_energy_and_motion": "O 100%; stretches Sb–O"}], "optical_modes_by_where_symmetry_allows_them": {"Raman": "8Ag + 8B1g + 5B2g + 6B3g", "infrared": "9B1u + 11B2u + 9B3u", "neither Raman nor infrared": "7Au"}, "mean_electronic_permittivity": 4.18}, "structure": {"cell": {"a": 11.18, "b": 7.619, "c": 7.765}, "sites": [["La", "4a", 0, 0, 0], ["La", "8g", 0.2275, 0.2969, 0.25], ["Sb", "4b", 0, 0.5, 0], ["O", "4c", 0, 0.4241, 0.25], ["O", "8g", 0.1305, 0.0237, 0.25], ["O", "16h", 0.1243, 0.3167, 0.5346]], "relaxed_in": "r²SCAN", "starting_structure": "a calculated one from the Materials Project"}, "ground_state": {"method": "r²SCAN", "program": "dft", "energy_above_hull_meV_per_atom": 0, "magnetic_order": "none"}, "notes_on_the_results": {"notes": ["The line at 653 cm⁻¹ is 85% as strong as the strongest, so a small error could make them change places.", "In the vibration at 336 cm⁻¹, with the largest move of an atom taken as 0.1 Å, the first-order changes of length include −0.10 to +0.10 Å for La–O (2.35 to 2.80 Å long, and changing most at 2.50).", "For the three strongest lines, the sites with at least 15% of the kinetic energy are: O3 (78%) and O2 (22%) in the B2g line at 336 cm⁻¹; O3 (100%) in the Ag line at 653 cm⁻¹; O3 (51%) and O2 (48%) in the Ag line at 353 cm⁻¹. An element's sites are numbered in the structure's order.", "A separate calculation of its harmonic spectrum, by frozen waves, found no imaginary mode at its own wavevectors.", "The remaining notes are on the crystal's structure and ground state.", "Learned potentials relaxed some other structures of this formula and put them higher, and DFT didn't calculate them, so one may still be lower."]}, "run_times": {"this_property": ["r²SCAN DFPT Γ-point phonons, permittivity and Born charges with their ground state (22 atoms, 36 k-points, further k-points of its own for the field's response): 61 s on 16 vCPUs (AMD EPYC).", "r²SCAN DFPT Raman tensors and χ⁽²⁾ with their ground state (22 atoms, 18 k-points, 48-point k-mesh for the density and further k-points of its own for the field's response): 2.2 min on 16 vCPUs (AMD EPYC).", "Together these used 52 vCPU-minutes."]}}